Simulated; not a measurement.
{"material": "amorphous SiO₂/largely crystalline HfO₂ with an oxide layer of 75% Pb and 25% Ce", "family": "dipole layers between amorphous silica and largely crystalline hafnia", "design": {"dopant": "Pb", "codopant": "Ce", "share": 25}, "added_cations_1e14_per_cm2": {"Ce": 1.81, "Pb": 5.44}, "method": "Learned potentials made this structure. NEP89 quenched the two films, and PET-MAD relaxed them, and then, with every mass set to 25 u, melted the middle of the stack at 5000 K, held it at 3200 K for 4.5 ps, cooled it to 1400 K in 9 ps and then to 100 K, and relaxed it. r²SCAN at 500 eV (PAW, Γ point, dipole correction) then relaxed it for up to 12 steps, towards 0.12 eV/Å. Atoms tagged 0 stayed where the potentials put them, and those tagged 2 moved as one body. The undoped stacks' and crystalline oxides' values were calculated beforehand in the DFT code, with the same PAW files. A threshold shift is the vacuum step of a blank, which is the same stack with a layer of HfO₂, less this stack's.", "check_against_measurements": "This method missed its check: for six elements, differences between mean shifts were 0.32 V off, where 0.25 was allowed and predicting no change gives 0.44. That supports a large change's direction, and not its size. The other quantities are unchecked. No measured shift was compared for Ce. No measured shift was compared for Pb.", "limits": "There is no silicon channel, gate metal or fixed charge, and the layer was put at the interface by hand. The potentials have no explicit long-range electrostatics. PET-MAD's energies favour large dipoles more than r²SCAN's do, so it probably exaggerates differences between layers. The slab's free faces can set its gap. The melt's height is fixed by an assumed volume for each oxide, which the added thickness mostly repeats.", "note": "This is one small glass. Its step scatters from glass to glass by 0.6 to 1.2 V, depending on the layer, so only the mean of many is a prediction. A state's shares are as the DFT code divides it among the atoms, and another division would give other shares.", "zero_of_the_shifts": "The blank only adds HfO₂ to HfO₂, which should shift nothing, yet its vacuum step lies 0.26 ± 0.05 V from that of the stack with no layer, for an unknown cause. So the zero of these shifts is unsure by about that much, and those from the blank were mostly more negative than the measured ones.", "threshold_shift_of_all_cells_V": {"mean": -0.707, "standard_error": 0.065, "cells": 122, "mean_from_the_stack_with_no_layer": -0.448}, "r2SCAN": {"vacuum_step_hafnia_less_silica_eV": -1.494, "slab_gap_eV": 1.44, "highest_filled_state_shares": {"O": 0.74, "Si": 0.0, "Hf": 0.03, "Pb": 0.2, "Ce": 0.02}, "lowest_empty_state_shares": {"O": 0.04, "Si": 0.0, "Hf": 0.0, "Pb": 0.0, "Ce": 0.95}, "threshold_shift_V": -0.433, "largest_force_left_eV_per_angstrom": 0.077, "dopants": {"Ce": {"effective_coordination_number": 4.8, "oxygen_bond_angstrom": 2.215, "share_of_its_oxygens_on_Si": 0.36, "share_of_its_oxygens_on_Hf": 0.55}, "Pb": {"effective_coordination_number": 3.98, "oxygen_bond_angstrom": 2.388, "share_of_its_oxygens_on_Si": 0.21, "share_of_its_oxygens_on_Hf": 0.79}}, "Si_O_Si_bridges": 45, "oxygens_on_one_Si": 6, "O_O_bonds": 0}, "structure_from_the_learned_potentials": {"cell_angstrom": [10.5, 10.5, 30.0], "elements": "O O O O Si O O Si Si Si O O Si O O O O Si Si O O O O O Si Si O Si O O O O O Si Si Si O Si Si Si Si O O O O O O Si O O O O O O O O O O Si Si Si O O Si O O Si O O O Si O O O O O Hf O O Hf O O O O Hf O O O O O O O Hf O Hf O Hf O O Hf O O Hf Hf Hf Hf O Hf Hf O O Hf O O Hf O O O O O O Hf Hf O Hf O O O O O Hf Hf Hf O O Hf O Hf O O Hf O O O Pb Pb Ce Pb O O O Pb Pb O Pb O O Ce O O O O", "tags": "101101000001100010010001011001010111111110001101100101011110111010010001211112222122122111112211122211121112211212122121211121121212222212211222111111111111111111", "positions_angstrom": [[1.279, 6.577, 10.935], [8.428, 9.501, 7.591], [1.205, 2.552, 9.799], [3.725, 7.584, 10.837], [6.46, 1.243, 6.115], [8.271, 7.9, 12.513], [7.334, 5.438, 5.832], [0.918, 10.482, 6.629], [5.293, 10.36, 8.36], [8.407, 6.592, 6.29], [3.147, 2.494, 6.198], [8.617, 5.378, 12.664], [7.099, 8.205, 11.437], [2.041, 4.934, 6.168], [6.105, 4.55, 8.082], [6.341, 0.931, 7.707], [5.11, 10.444, 9.954], [0.314, 2.493, 8.442], [7.405, 8.448, 8.287], [1.615, 9.122, 10.366], [0.814, 1.424, 7.352], [8.409, 8.034, 5.46], [5.873, 8.886, 7.898], [4.648, 5.204, 10.249], [0.693, 5.272, 7.036], [5.313, 0.072, 11.541], [5.742, 1.637, 11.973], [3.574, 0.929, 6.243], [9.287, 2.164, 8.835], [5.493, 2.796, 9.802], [3.861, 0.274, 7.719], [3.91, 10.326, 12.308], [2.281, 0.068, 5.731], [0.382, 9.17, 9.313], [2.198, 7.893, 11.256], [9.076, 4.539, 11.393], [6.92, 6.325, 14.464], [0.268, 6.379, 9.665], [9.152, 1.129, 10.104], [8.288, 6.65, 13.589], [3.227, 9.406, 13.534], [7.872, 6.982, 7.782], [10.147, 10.115, 5.681], [5.003, 0.852, 5.445], [6.4, 9.527, 12.068], [10.059, 7.797, 9.415], [0.218, 3.897, 7.701], [6.679, 2.391, 10.812], [2.043, 2.309, 12.335], [9.927, 5.966, 6.265], [1.153, 6.205, 8.264], [4.11, 5.734, 12.744], [7.592, 0.254, 5.455], [2.453, 0.042, 14.373], [3.555, 4.084, 8.209], [7.57, 1.1, 10.385], [6.151, 6.912, 11.472], [7.753, 3.572, 11.11], [0.782, 2.527, 11.406], [6.264, 4.364, 6.45], [4.639, 6.338, 11.385], [9.781, 10.242, 9.692], [9.541, 5.371, 10.053], [4.898, 4.13, 9.122], [10.008, 1.475, 11.444], [6.743, 2.852, 6.0], [3.355, 4.049, 6.583], [10.468, 3.863, 11.835], [0.94, 9.397, 7.833], [4.732, 4.597, 5.895], [8.635, 9.6, 5.982], [7.493, 8.512, 9.907], [4.424, 9.626, 22.74], [7.992, 1.198, 16.395], [0.5, 7.717, 20.418], [2.54, 8.228, 16.791], [7.026, 6.024, 20.429], [7.193, 0.88, 24.499], [1.895, 9.624, 22.533], [0.653, 2.626, 24.122], [7.193, 7.882, 24.511], [7.851, 2.689, 18.622], [7.193, 4.375, 24.505], [4.75, 4.38, 24.548], [4.28, 0.673, 19.159], [4.75, 7.874, 24.55], [4.428, 2.628, 22.734], [8.039, 7.974, 20.849], [5.305, 9.234, 19.643], [5.325, 0.865, 14.677], [3.047, 4.523, 20.836], [3.024, 6.124, 18.621], [5.898, 2.627, 24.128], [9.672, 9.626, 22.742], [5.592, 9.678, 15.759], [0.475, 5.034, 19.407], [7.167, 2.63, 20.47], [4.751, 0.879, 24.55], [7.144, 6.135, 22.55], [5.897, 9.626, 24.131], [8.423, 4.349, 20.775], [3.02, 7.853, 20.839], [9.21, 0.9, 17.932], [0.648, 6.127, 24.124], [9.285, 4.254, 18.576], [1.733, 9.478, 20.452], [0.118, 10.05, 19.353], [3.31, 7.876, 23.019], [5.892, 6.127, 24.131], [8.328, 0.926, 20.923], [5.886, 4.216, 20.37], [8.557, 7.878, 23.033], [4.161, 3.604, 14.794], [7.143, 9.628, 22.546], [4.457, 4.579, 18.968], [4.427, 6.129, 22.731], [10.005, 4.38, 24.553], [5.836, 1.121, 20.333], [1.946, 7.88, 24.497], [4.884, 0.158, 17.338], [9.673, 6.13, 22.738], [1.873, 6.123, 20.354], [6.992, 9.836, 20.444], [2.943, 0.694, 20.851], [3.313, 4.378, 23.016], [10.259, 10.401, 16.559], [2.21, 8.333, 12.829], [1.9, 2.629, 22.533], [5.374, 6.554, 19.516], [1.946, 4.374, 24.49], [4.162, 7.932, 18.436], [3.315, 0.877, 23.017], [8.561, 4.379, 23.031], [10.006, 0.878, 24.551], [9.676, 2.63, 22.739], [0.652, 9.624, 24.123], [5.586, 4.629, 17.405], [8.563, 0.878, 23.028], [1.946, 0.875, 24.487], [3.741, 2.63, 18.833], [9.493, 8.235, 19.212], [1.897, 6.133, 22.538], [10.004, 7.875, 24.555], [7.148, 2.632, 22.544], [8.945, 10.432, 14.748], [6.763, 3.197, 16.064], [7.798, 6.9, 16.519], [1.614, 2.693, 20.111], [9.328, 6.979, 14.78], [5.482, 7.871, 16.959], [4.39, 8.683, 14.395], [1.069, 6.699, 16.271], [4.502, 6.022, 14.851], [8.285, 6.308, 18.915], [2.002, 10.462, 16.673], [7.468, 9.003, 15.624], [2.917, 9.612, 18.864], [3.774, 2.031, 13.73], [8.095, 9.717, 18.762], [9.894, 7.626, 17.392], [10.342, 2.558, 18.178], [8.655, 4.818, 16.781]]}, "structure_after_r2SCAN": {"cell_angstrom": [10.5, 10.5, 30.0], "elements": "O O O O Si O O Si Si Si O O Si O O O O Si Si O O O O O Si Si O Si O O O O O Si Si Si O Si Si Si Si O O O O O O Si O O O O O O O O O O Si Si Si O O Si O O Si O O O Si O O O O O Hf O O Hf O O O O Hf O O O O O O O Hf O Hf O Hf O O Hf O O Hf Hf Hf Hf O Hf Hf O O Hf O O Hf O O O O O O Hf Hf O Hf O O O O O Hf Hf Hf O O Hf O Hf O O Hf O O O Pb Pb Ce Pb O O O Pb Pb O Pb O O Ce O O O O", "tags": "101101000001100010010001011001010111111110001101100101011110111010010001211112222122122111112211122211121112211212122121211121121212222212211222111111111111111111", "positions_angstrom": [[1.308, 6.614, 10.939], [8.428, 9.501, 7.591], [1.189, 2.582, 9.801], [3.735, 7.65, 10.774], [6.46, 1.243, 6.115], [8.25, 7.905, 12.521], [7.334, 5.438, 5.832], [0.918, 10.482, 6.629], [5.293, 10.36, 8.36], [8.407, 6.592, 6.29], [3.147, 2.494, 6.198], [8.609, 5.397, 12.718], [7.095, 8.218, 11.432], [2.041, 4.934, 6.168], [6.105, 4.55, 8.082], [6.341, 0.931, 7.707], [5.107, 10.467, 9.952], [0.314, 2.493, 8.442], [7.405, 8.448, 8.287], [1.608, 9.165, 10.374], [0.814, 1.424, 7.352], [8.409, 8.034, 5.46], [5.873, 8.886, 7.898], [4.64, 5.226, 10.224], [0.693, 5.272, 7.036], [5.309, 0.094, 11.54], [5.756, 1.649, 11.989], [3.574, 0.929, 6.243], [9.287, 2.164, 8.835], [5.486, 2.809, 9.826], [3.861, 0.274, 7.719], [3.909, 10.377, 12.309], [2.281, 0.068, 5.731], [0.38, 9.182, 9.316], [2.218, 7.942, 11.252], [9.062, 4.576, 11.429], [6.764, 6.375, 14.387], [0.288, 6.394, 9.68], [9.141, 1.13, 10.096], [8.196, 6.671, 13.617], [3.192, 9.518, 13.556], [7.872, 6.982, 7.782], [10.147, 10.115, 5.681], [5.003, 0.852, 5.445], [6.384, 9.536, 12.061], [10.07, 7.803, 9.418], [0.218, 3.897, 7.701], [6.685, 2.409, 10.826], [2.011, 2.338, 12.299], [9.927, 5.966, 6.265], [1.153, 6.205, 8.264], [4.022, 5.807, 12.665], [7.592, 0.254, 5.455], [2.369, 0.189, 14.299], [3.555, 4.084, 8.209], [7.561, 1.118, 10.381], [6.142, 6.927, 11.44], [7.743, 3.6, 11.135], [0.739, 2.553, 11.392], [6.264, 4.364, 6.45], [4.622, 6.389, 11.325], [9.773, 10.248, 9.688], [9.557, 5.393, 10.09], [4.898, 4.13, 9.122], [9.984, 1.493, 11.437], [6.743, 2.852, 6.0], [3.355, 4.049, 6.583], [10.442, 3.878, 11.875], [0.94, 9.397, 7.833], [4.732, 4.597, 5.895], [8.635, 9.6, 5.982], [7.507, 8.529, 9.906], [3.551, 9.757, 22.828], [6.907, 0.868, 16.749], [-0.304, 7.849, 20.555], [2.099, 8.157, 16.737], [6.225, 6.146, 20.498], [6.32, 1.011, 24.587], [1.022, 9.755, 22.621], [-0.22, 2.757, 24.21], [6.319, 8.013, 24.599], [7.058, 2.835, 18.696], [6.319, 4.506, 24.593], [3.876, 4.511, 24.636], [3.426, 0.787, 19.216], [3.876, 8.005, 24.638], [3.555, 2.759, 22.822], [7.194, 8.07, 20.962], [4.466, 9.396, 19.701], [5.148, 0.998, 14.736], [2.235, 4.657, 20.936], [2.232, 6.264, 18.714], [5.025, 2.758, 24.216], [8.798, 9.757, 22.83], [5.318, 9.952, 16.067], [-0.297, 5.168, 19.525], [6.345, 2.758, 20.536], [3.878, 1.01, 24.638], [6.271, 6.266, 22.638], [5.023, 9.757, 24.219], [7.598, 4.483, 20.863], [2.207, 8.002, 20.956], [8.473, 0.923, 18.131], [-0.226, 6.258, 24.212], [8.53, 4.369, 18.714], [0.932, 9.599, 20.511], [-0.733, 10.171, 19.454], [2.436, 8.008, 23.107], [5.019, 6.258, 24.219], [7.485, 1.045, 20.997], [5.067, 4.338, 20.453], [7.684, 8.009, 23.121], [4.172, 3.738, 14.741], [6.269, 9.759, 22.634], [3.627, 4.68, 19.071], [3.554, 6.26, 22.819], [9.132, 4.511, 24.64], [5.031, 1.257, 20.307], [1.073, 8.011, 24.585], [3.965, 0.3, 17.337], [8.8, 6.261, 22.826], [1.099, 6.277, 20.458], [6.166, 9.955, 20.524], [2.125, 0.792, 20.912], [2.44, 4.509, 23.104], [9.52, 10.774, 16.635], [2.255, 8.383, 12.826], [1.026, 2.76, 22.621], [4.6, 6.656, 19.537], [1.073, 4.505, 24.578], [3.504, 8.057, 18.405], [2.441, 1.008, 23.104], [7.687, 4.51, 23.119], [9.133, 1.009, 24.639], [8.802, 2.761, 22.826], [-0.222, 9.755, 24.211], [4.722, 4.576, 17.506], [7.69, 1.009, 23.116], [1.073, 1.006, 24.575], [2.86, 2.74, 18.926], [8.692, 8.275, 19.347], [1.023, 6.264, 22.626], [9.13, 8.006, 24.643], [6.275, 2.764, 22.632], [8.21, 10.78, 14.858], [6.04, 3.256, 16.254], [7.414, 7.03, 16.48], [0.788, 2.82, 20.19], [9.152, 6.999, 14.876], [5.037, 8.133, 17.145], [4.289, 8.872, 14.534], [0.543, 6.57, 16.548], [4.281, 6.173, 14.752], [7.515, 6.438, 18.993], [1.463, 10.344, 16.511], [7.11, 8.993, 15.615], [2.063, 9.693, 18.864], [3.698, 2.112, 13.668], [7.299, 9.73, 18.892], [9.344, 7.74, 17.562], [9.536, 2.639, 18.385], [8.126, 4.97, 16.887]]}, "run_times": ["melt and quench of 2 cells with the learned potential PET-MAD, 64 runs (162 atoms): 2,190 to 7,304 s each on 4 vCPUs (AMD EPYC, Intel Xeon).", "r²SCAN relaxation, 128 runs (162 atoms): 320 to 14,587 s each on 16 vCPUs (AMD EPYC, Intel Xeon).", "HSE06 single point, 3 runs (162 atoms): 591 to 923 s each on 16 vCPUs (AMD EPYC)."]}